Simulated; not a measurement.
{"formula": "RhPt3B", "space_group": "Immm", "property": "orbital make-up of the electronic states", "method": {"name": "r²SCAN, with Löwdin's projections of the states", "program": "our DFT code", "known_error": "In our tests on 61 crystals, our DFT code and VASP agreed within 0.05 eV on a centre and 1 point on a share nine times in ten, but another choice of orbitals often changes a share by 10 to 60% of itself, and typically moves a centre by 0.1 eV, or by 0.3 for an early metal's d and 0.7 for a metal's p."}, "notes": ["Our DFT code projects the states on free atoms' orbitals, made orthogonal by Löwdin's method, and our own script averages over energy, so counts and shares are approximate.", "A shell's centre is the mean energy of the middle 80% of its filled states, over all its element's atoms, and its marks are the means around their 10% and 90% points. Its count includes its share of the bonds, so a formally empty shell has one too.", "Energies are from the Fermi level, and states are counted down to −12 eV, or −17 for B 2p. A shell may have gaps between its marks, so its centre is a mean and needn't be a level. Weight in a distant band can pull a mark far out, and the centre too.", "Densities of states are of both spins, and are converged to about 5%, except beside narrow peaks and in dips. Those at the Fermi level are averaged over about 0.1 eV, so beside a steep edge they take in its tail.", "The rest of the states lies in shells that aren't named, such as most elements' outer s, or in no orbital, as between the atoms. Most metals' empty p shells aren't projected on, so their neighbours' counts and shares take in part of that weight.", "These states are calculated without spin–orbit coupling, which would split Pt 5d."], "values": {"filled_shells": {"Rh 4d": {"electrons_per_atom": 8.2, "centre_eV": -2.59, "lower_mark_eV": -5.6, "upper_mark_eV": -0.5}, "Pt 5d": {"electrons_per_atom": 8.9, "centre_eV": -3.37, "lower_mark_eV": -6.1, "upper_mark_eV": -0.7}, "B 2p": {"electrons_per_atom": 2.4, "centre_eV": -5.55, "lower_mark_eV": -7.4, "upper_mark_eV": -2.0}}, "states_at_the_fermi_level_per_eV_per_atom": 0.9, "mean_states_per_eV_per_atom_in_ranges_from_the_fermi_level": {"−1.5 to 0 eV": 1.18, "−0.3 to 0 eV": 1.14, "0 to 0.3 eV": 0.69, "0 to 1.5 eV": 0.4}, "shares_at_the_fermi_level_percent": {"Pt 5d": 59, "Rh 4d": 32, "B 2p": 2, "the rest": 6}, "states_at_the_fermi_level_per_eV_per_atom_of_its_element": {"Rh 4d": 1.42, "Pt 5d": 0.89, "B 2p": 0.11}}, "structure": {"cell": {"a": 5.531, "b": 6.562, "c": 7.566}, "sites": [["Rh", "4e", 0.25, 0, 0], ["Pt", "4f", 0.2495, 0.5, 0], ["Pt", "8l", 0, 0.2508, 0.2698], ["B", "4g", 0, 0.2445, 0]], "relaxed_in": "r²SCAN", "starting_structure": "a calculated one from the Alexandria database"}, "ground_state": {"method": "r²SCAN", "program": "our DFT code", "energy_above_hull_meV_per_atom": 97, "magnetic_order": "none"}, "notes_on_the_results": {"notes": ["Within 1.5 eV of the Fermi level the density of states, per eV and atom and averaged over about 0.1 eV, is highest (1.56) at −1.25 eV. Within 1.5 eV of the Fermi level it is lowest (0.23) at the upper end of that range."]}, "run_times": {"this_property": ["Our DFT code, r²SCAN single point with density of states (10 atoms, 8×8×8 k-mesh, 15×15×15 k-mesh for the density of states): 18 s on 16 vCPUs (AMD EPYC)."]}}